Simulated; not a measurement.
{"material": "amorphous Ge₇Se₇₃Te₂₀", "family": "selector and phase-change alloys", "design": {"base": "Se", "second": "Ge", "second_percent": 7, "third": "Te", "third_percent": 20, "fourth": null, "fourth_percent": 0}, "nominal_atomic_percent": {"Ge": 7.0, "Se": 73.0, "Te": 20.0}, "method": "A learned potential (a NEP) made 4 melts of about 100 atoms at 1400 K. The DFT code then cooled them on r²SCAN+rVV10's own forces, from 1200 to 300 K at 14 K/ps under 0.3 GPa, at Γ, with large-core PAW datasets, a cutoff of 300 eV, a smearing of 0.15 eV, steps of 10 fs and a loose convergence of the electrons. It then relaxed the atoms and the volume at 0 K, with its usual datasets. The load was chosen to bring six trial glasses near their measured densities when a learned potential cooled them. So fast a quench leaves more disorder than a real glass has, and the composition may really crystallise or unmix. The DFT code calculated the cells in r²SCAN+rVV10 at Γ, without spin. A cell counts as relaxed if no force is over 0.15 eV/Å. A learned potential proposes how the ions follow a strain or a field, and directions in which it slides are pinned. That can leave one cell's modulus a fifth too high. The moduli are Voigt's averages, an upper bound. Neighbours are counted within 0.4 Å of the sum of their covalent radii but not across four-membered rings, and their means are over the atoms. The mean bond length averages each kind of bond's median. The formation energy is from the elements' crystals, in the same build and at the same cutoff but on their own k-meshes, with no correction. The electrons' responses are plain r²SCAN's. ε∞ and the Born charges are by perturbation theory, on a shifted 2×2×2 mesh. The spectrum is the DFT code's, of independent electrons on a 2×2×2 mesh, with the empty bands raised by HSE06's shift. Tauc's line is fitted where α is 100,000 to 400,000 per cm. The index is at 1550 nm, from that spectrum alone. The index leaves out the defects' absorption, below the Tauc gap or under 0.25 eV in r²SCAN. From that cut up to the foot of the range of Tauc's fit, or to 0.2 eV above the cut if that is higher, ε₂ is capped by a curve of Tauc's form, (1 − cut/E)², which is scaled to meet the spectrum there, so that ε₂ falls to zero with no step. That shape is a choice. The index's standard error holds the cut and the cap still. A nearly gapless cell's index can be a fifth from the others'. In plain r²SCAN the mean gap of the cells is 1.10 eV at Γ, but 1.04 eV on the spectrum's mesh, so a gap at Γ can overstate a cell's band gap.", "check_against_measurements": "None of these values has been checked against measurements.", "density_g_per_cm3": {"mean": 4.568, "standard_error": 0.015, "cells": 4}, "youngs_modulus_gpa": null, "refractive_index": {"mean": 2.862, "standard_error": 0.004, "cells": 4}, "static_dielectric_constant": {"mean": 11.486, "standard_error": 0.402, "cells": 4}, "tauc_gap_ev": {"mean": 1.347, "standard_error": 0.032, "cells": 4}, "mean_coordination": {"mean": 2.175, "standard_error": 0.013, "cells": 4}, "mean_bond_length_angstrom": {"mean": 2.448, "standard_error": 0.003, "cells": 4}, "formation_energy_ev_per_atom": {"mean": 0.022, "standard_error": 0.002, "cells": 4}, "reuss_lower_bound_on_youngs_modulus_gpa": null, "neighbours": {"Ge": {"Se": {"number": 3.643, "median_distance_angstrom": 2.387}, "Te": {"number": 0.357, "median_distance_angstrom": 2.61}}, "Se": {"Ge": {"number": 0.349, "median_distance_angstrom": 2.387}, "Se": {"number": 1.178, "median_distance_angstrom": 2.358}, "Te": {"number": 0.473, "median_distance_angstrom": 2.563}}, "Te": {"Ge": {"number": 0.125, "median_distance_angstrom": 2.61}, "Se": {"number": 1.725, "median_distance_angstrom": 2.563}, "Te": {"number": 0.325, "median_distance_angstrom": 2.78}}}, "spectrum": {"note": "Near and below the gap it includes the defect states that so fast a quench leaves. There one cell's transition can dominate, and so coarse a mesh can exaggerate it.", "photon_energy_ev": [0.3, 0.8, 1.3, 1.8, 2.3, 2.8, 3.3, 3.8, 4.3], "epsilon_2": [0.0, 0.0, 0.002, 1.477, 5.756, 8.483, 9.761, 9.411, 7.901]}, "each_cells_hse06_gap_between_levels_at_gamma_ev": [1.649, 1.465, 1.546, 1.569], "hse06_shift_of_the_spectrum_ev": 0.504, "each_cells_refractive_index": [2.856, 2.871, 2.866, 2.857], "notes_on_the_results": {"why_null": "Values of youngs_modulus_gpa and reuss_lower_bound_on_youngs_modulus_gpa that aren't known to be sound are left out.", "remarks": ["HSE06's highest filled and lowest empty levels at Γ may be a defect's.", "HSE06's shift is how much further apart it puts the six levels on each side of the gap, on average, than r²SCAN does.", "Tauc's line is fitted to the cells' mean r²SCAN spectrum of independent electrons, raised by HSE06's shift, where α is 100,000 to 400,000 cm⁻¹.", "The cells that have a spectrum have a mean density of 4.568 g/cm³.", "The index depends on the place and the shape of its cut. With a linear ramp from 0.2 eV below the cut to 0.2 eV above it, in place of the cap, it would be 2.862."]}, "run_times": ["melt and quench on a learned NEP in LAMMPS, and an anneal on PET-MAD-S 1.6, of which only 4 hot melts are used here, 6 runs (100 atoms): 658 to 1,035 s each on 4 vCPUs (AMD EPYC, Intel Xeon).", "r²SCAN+rVV10 dynamics in the DFT code, for one of a quench's four stages, 16 runs (100 atoms): 163 to 299 s each on one H100.", "r²SCAN+rVV10 relaxation, 4 runs (100 atoms): 177 to 590 s each on 8 vCPUs (Intel Xeon).", "r²SCAN optical spectrum and HSE06 levels in the DFT code, 4 runs (100 atoms): 158 to 253 s each on 16 vCPUs (Intel Xeon).", "r²SCAN+rVV10 elastic constants in the DFT code, with the ions' moves proposed by the learned potential PET-MAD-S 1.6, 4 runs (100 atoms): 212 to 366 s each on 16 vCPUs (AMD EPYC, Intel Xeon).", "r²SCAN response to a field in the DFT code, 4 runs (100 atoms): 20 to 29 s each on one H100.", "r²SCAN+rVV10 force constants in the DFT code, along moves proposed by the learned potential PET-MAD-S 1.6, 4 runs (100 atoms): 133 to 307 s each on 16 vCPUs (AMD EPYC, Intel Xeon)."]}